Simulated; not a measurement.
{"film": "amorphous ZrO₂", "guest": "W", "method": "Plane-wave PAW DFT in our DFT code, at Γ, in fixed periodic cells with one added atom of the guest. Many starts were proposed by a learned potential, and r²SCAN found every structure here, with a cutoff of 330 eV, coarse grids and a held total spin. Energies are single points at those structures, with a free spin and the program's search for lower electronic states, in r²SCAN, r²SCAN+rVV10 and PBEsol at 570 eV, and in HSE06 and DD-PBE0 at 510 eV. (The cutoffs are smooth, and the program's warnings quote their upper ends, 10% higher.) Another method may prefer another site, spin or path than r²SCAN's. DD-PBE0 is PBE0 with 1/ε∞ of exact exchange, here 0.22. A full shell with a wide gap was tested for a magnetic state only in r²SCAN. There is no spin–orbit coupling, and no thermal or zero-point term. A cell's highest filled and lowest empty Kohn–Sham levels are given where they lie at the guest, shifted for its images, which can put them outside the gap.", "cells": "The film is modelled by 6 periodic cells, with no surface, which were chosen from 12 for a low energy and a wide gap. First the learned potential PET-MAD-S 1.6 quenched them from the melt at a median rate of about 70 K/ps, with springs to keep hot anions from pairing. r²SCAN, in an earlier build of our DFT code, then aged each by keeping whichever of over 100 local disturbances lowered it, and r²SCAN+rVV10 relaxed it to zero stress. This record uses 3 of them.", "check_against_measurements": "We found no measured energy of solution or charge level to check these against. Ten ions' bonds in silica, two silicate glasses and As₂Se₃ were a mean of 3.7% from those in X-ray absorption, and mostly too long, which missed our mark of 3%. The measured ions have compensating charges nearby, which these lack, and six are in a glass of another composition.", "known_errors": "Cells scatter by a median 0.14 eV, and in 10 trials another seed's first search moved the stablest energy by a mean of 0.15 eV (each about 6% of a typical one), and at worst by 0.65 eV. In cells four times as large, 9 energies at charge +1 moved by a mean of 0.02 eV (about 1%), 16 at +2 by 0.10 eV (2%), and 10 at higher charges by 0.25 eV (5%), and at worst by 0.53 eV. About a tenth of charged sites have a potential that is centred away from the guest, and can be further off. VASP's r²SCAN, at the same structures, differed from 21 energies of solution by a mean of 0.04 eV (1.5%). A search twice as hard found a site over 0.1 eV lower for 16 of 81 charges, and ended that much higher for 3. Real films have rarer and deeper sites, and other defects, than a few small cells do, and their density may differ.", "film_alone": {"atoms_in_a_cell": {"O": 72, "Zr": 36}, "density_g_per_cm3": 5.51, "r²SCAN_permittivity_at_Γ_as_a_median_of_three_cells": {"static": 21.48, "optical": 4.61}, "gap_at_Γ_eV": {"r²SCAN": 4.1, "r²SCAN+rVV10": 4.09, "PBEsol": 3.59, "HSE06": 5.17, "DD-PBE0": 5.66}}, "definitions": "An energy of solution is that of moving one atom from its own crystal (bcc W, relaxed in each semilocal method on a dense mesh), or from the vacuum, to the lowest site found in a cell. Any electrons go to or from the middle of that method's gap. A real contact sets another Fermi level, and each eV higher adds the charge × 1 eV, so a negative energy needn't mean that the metal dissolves. A charge is the whole cell's, and needn't be the guest's oxidation state. Its images are corrected by Kumagai and Oba's scheme. Charges from 0 to +6 were tried. A learned potential relaxed over 100 starts in a cell, in its voids and its bonds, and at each charge r²SCAN relaxed the lowest few and some others. In cell 1 r²SCAN also started from low sites found there for Au, Ru and Ir. In cell 2 r²SCAN also started from low sites found there for Mo, Sn and Y. In cell 3 r²SCAN also started from low sites found there for Ni, Ti and Mo. The guest replaces no atom, so a slow reaction with the film could end lower. A charge has values only if r²SCAN leaves no loose electron, hole or spin in the film in at least half of the cells, though the film's own bonds may take up or give a pair of electrons. A level under 0 or over the gap lies in a band. Two of the film's atoms count as bonded up to 0.33 Å over their covalent radii's sum, unless both are Si, Ge, B or P and they share two or more N, O or C neighbours. A bond is listed as broken or made only if their distance also changes by over 0.5 Å, and a metal's contacts with metals, Si or Ge aren't listed.", "stablest_charge_at_mid-gap": {"r²SCAN": "+5", "r²SCAN+rVV10": "+5", "PBEsol": "+5", "HSE06": "+5", "DD-PBE0": "+5"}, "references'_moments_μB": {"the_free_atom": 6.0}, "mean_charge_levels_over_the_valence_edge_eV": {"r²SCAN": {"+6/+5": 1.88, "+5/+4": 2.29, "+4/+3": 2.54, "+3/+2": 3.13, "+2/0": 3.45}, "r²SCAN+rVV10": {"+6/+5": 1.87, "+5/+4": 2.25, "+4/+3": 2.52, "+3/+2": 3.11, "+2/0": 3.43}, "PBEsol": {"+6/+5": 1.76, "+5/+4": 2.21, "+4/+3": 2.3, "+3/+2": 2.64, "+2/0": 3.02}, "HSE06": {"+6/+5": 2.43, "+5/+4": 3.12, "+4/+3": 3.28, "+3/+2": 3.9, "+2/0": 4.18}, "DD-PBE0": {"+6/+5": 2.68, "+5/+4": 3.32, "+4/+3": 3.5, "+3/+2": 4.1, "+2/0": 4.39}}, "methods_agree_on": {"the_stablest_charge": true, "the_sign_from_its_crystal": true, "the_sign_from_the_free_atom": true}, "by_charge": {"0": {"mean_from_its_crystal_eV": {"r²SCAN": 3.93, "r²SCAN+rVV10": 3.75, "PBEsol": 3.53}, "mean_from_the_free_atom_eV": {"r²SCAN": -4.0, "r²SCAN+rVV10": -4.6, "PBEsol": -5.61, "HSE06": -3.51, "DD-PBE0": -3.6}, "r²SCAN_lowest_sites": {"cell 1": {"from_its_crystal_eV": 3.93, "film's_bonds_changed": {"broken": {"Zr–O": 5}, "made": {"Zr–O": 4}}, "neighbours_Å": "O 2.02, O 2.10, O 2.17, O 2.17, O 2.38, Zr 2.69", "guest's_Bader_charge_e": 0.98, "cell's_moment_μB": 0, "highest_filled_level": {"over_the_film's_valence_edge_eV": 2.7, "share_on_the_guest": 0.42}}, "cell 2": {"from_its_crystal_eV": 4.01, "film's_bonds_changed": {"broken": {"Zr–O": 3}, "made": {"Zr–O": 4}}, "neighbours_Å": "O 2.02, O 2.07, O 2.14, O 2.14, O 2.17, O 2.19", "guest's_Bader_charge_e": 1.71, "cell's_moment_μB": 2.0, "guest's_Hirshfeld_moment_μB": 1.41}, "cell 3": {"film's_bonds_changed": {"broken": {"Zr–O": 3}, "made": {"Zr–O": 1}}, "guest's_Bader_charge_e": 1.22, "cell's_moment_μB": 0, "highest_filled_level": {"over_the_film's_valence_edge_eV": 2.71, "share_on_the_guest": 0.42}}}}, "+1": {"mean_from_its_crystal_eV": {"r²SCAN": 2.56, "r²SCAN+rVV10": 2.38, "PBEsol": 2.5}, "mean_from_the_free_atom_eV": {"r²SCAN": -5.36, "r²SCAN+rVV10": -5.97, "PBEsol": -6.65, "HSE06": -4.99, "DD-PBE0": -5.06}, "r²SCAN_lowest_sites": {"cell 1": {"from_its_crystal_eV": 2.92, "charge_correction_in_that_eV": 0.06, "film's_bonds_changed": {"broken": {"Zr–O": 6}, "made": {"Zr–O": 4}}, "neighbours_Å": "O 1.99, O 2.12, O 2.12, O 2.14, O 2.18, Zr 2.74", "guest's_Bader_charge_e": 1.26, "cell's_moment_μB": 1.0, "guest's_Hirshfeld_moment_μB": 0.61, "highest_filled_level": {"over_the_film's_valence_edge_eV": 2.62, "share_on_the_guest": 0.42}, "lowest_empty_level": {"over_the_film's_valence_edge_eV": 3.52, "share_on_the_guest": 0.33}}, "cell 2": {"from_its_crystal_eV": 2.56, "charge_correction_in_that_eV": 0.09, "film's_bonds_changed": {"broken": {"Zr–O": 3}, "made": {"Zr–O": 4}}, "guest's_Bader_charge_e": 1.73, "cell's_moment_μB": 1.0, "guest's_Hirshfeld_moment_μB": 1.39, "highest_filled_level": {"over_the_film's_valence_edge_eV": 2.95, "share_on_the_guest": 0.51}}, "cell 3": {"film's_bonds_changed": {"broken": {"Zr–O": 13}, "made": {"Zr–O": 11}}, "guest's_Bader_charge_e": 1.5, "cell's_moment_μB": 1.0, "guest's_Hirshfeld_moment_μB": 0.83, "highest_filled_level": {"over_the_film's_valence_edge_eV": 3.06, "share_on_the_guest": 0.39}}}}, "+2": {"mean_from_its_crystal_eV": {"r²SCAN": 1.14, "r²SCAN+rVV10": 0.97, "PBEsol": 1.09}, "mean_from_the_free_atom_eV": {"r²SCAN": -6.79, "r²SCAN+rVV10": -7.38, "PBEsol": -8.05, "HSE06": -6.69, "DD-PBE0": -6.73}, "r²SCAN_lowest_sites": {"cell 1": {"from_its_crystal_eV": 1.72, "charge_correction_in_that_eV": 0.3, "film's_bonds_changed": {"broken": {"Zr–O": 4}, "made": {"Zr–O": 4}}, "guest's_Bader_charge_e": 1.79, "cell's_moment_μB": 0, "highest_filled_level": {"over_the_film's_valence_edge_eV": 2.4, "share_on_the_guest": 0.46}}, "cell 2": {"from_its_crystal_eV": 0.84, "charge_correction_in_that_eV": 0.27, "film's_bonds_changed": {"broken": {"Zr–O": 11}, "made": {"Zr–O": 11}}, "guest's_Bader_charge_e": 1.88, "cell's_moment_μB": 2.0, "guest's_Hirshfeld_moment_μB": 1.27, "highest_filled_level": {"over_the_film's_valence_edge_eV": 2.87, "share_on_the_guest": 0.49}}, "cell 3": {"charge_correction_in_that_eV": 0.11, "film's_bonds_changed": {"broken": {"Zr–O": 11}, "made": {"Zr–O": 11}}, "neighbours_Å": "O 2.02, O 2.07, O 2.15, O 2.16, O 2.24, O 2.24", "guest's_Bader_charge_e": 1.78, "cell's_moment_μB": 2.0, "guest's_Hirshfeld_moment_μB": 1.4, "highest_filled_level": {"over_the_film's_valence_edge_eV": 2.52, "share_on_the_guest": 0.38}}}}, "+3": {"mean_from_its_crystal_eV": {"r²SCAN": 0.06, "r²SCAN+rVV10": -0.1, "PBEsol": 0.24}, "mean_from_the_free_atom_eV": {"r²SCAN": -7.87, "r²SCAN+rVV10": -8.45, "PBEsol": -8.9, "HSE06": -8.0, "DD-PBE0": -8.0}, "r²SCAN_lowest_sites": {"cell 1": {"from_its_crystal_eV": 0.77, "charge_correction_in_that_eV": 0.65, "film's_bonds_changed": {"broken": {"Zr–O": 4}, "made": {"Zr–O": 4}}, "guest's_Bader_charge_e": 2.1, "cell's_moment_μB": 1.0, "guest's_Hirshfeld_moment_μB": 0.75, "highest_filled_level": {"over_the_film's_valence_edge_eV": 1.94, "share_on_the_guest": 0.52}, "lowest_empty_level": {"over_the_film's_valence_edge_eV": 3.4, "share_on_the_guest": 0.34}}, "cell 2": {"from_its_crystal_eV": -0.48, "charge_correction_in_that_eV": 0.61, "film's_bonds_changed": {"broken": {"Zr–O": 10}, "made": {"Zr–O": 10}}, "neighbours_Å": "O 1.94, O 1.99, O 2.00, O 2.12, O 2.13, O 2.25", "guest's_Bader_charge_e": 2.2, "cell's_moment_μB": 1.0, "guest's_Hirshfeld_moment_μB": 0.73, "highest_filled_level": {"over_the_film's_valence_edge_eV": 2.38, "share_on_the_guest": 0.54}, "atoms_within_3.6_Å_of_the_guest_xyz": "O -1.66 -0.57 0.83; O 1.40 -1.30 -0.55; O -0.75 1.72 -0.70; O -1.00 -0.99 -1.58; O 0.65 0.49 1.97; O 1.82 1.31 -0.19; Zr 0.67 -0.85 -2.71; Zr -2.88 -0.43 -1.00; O 0.25 -2.30 2.19; Zr 1.21 2.15 -2.04; Zr 2.19 1.87 1.77; O 0.30 3.06 1.41; Zr -1.78 2.83 0.77; O 2.33 0.36 -2.50; Zr 3.36 -0.13 -0.72; O -0.13 1.23 -3.33"}, "cell 3": {"charge_correction_in_that_eV": 0.34, "film's_bonds_changed": {"broken": {"Zr–O": 11}, "made": {"Zr–O": 10}}, "neighbours_Å": "O 2.02, O 2.02, O 2.15, O 2.17, O 2.17, O 2.19", "guest's_Bader_charge_e": 2.05, "cell's_moment_μB": 3.0, "guest's_Hirshfeld_moment_μB": 2.01, "highest_filled_level": {"over_the_film's_valence_edge_eV": 2.19, "share_on_the_guest": 0.54}, "lowest_empty_level": {"over_the_film's_valence_edge_eV": 3.18, "share_on_the_guest": 0.32}}}}, "+4": {"mean_from_its_crystal_eV": {"r²SCAN": -0.43, "r²SCAN+rVV10": -0.58, "PBEsol": -0.26}, "mean_from_the_free_atom_eV": {"r²SCAN": -8.36, "r²SCAN+rVV10": -8.93, "PBEsol": -9.41, "HSE06": -8.7, "DD-PBE0": -8.67}, "r²SCAN_lowest_sites": {"cell 1": {"from_its_crystal_eV": 0.44, "charge_correction_in_that_eV": 1.14, "film's_bonds_changed": {"broken": {"Zr–O": 6}, "made": {"Zr–O": 4}}, "guest's_Bader_charge_e": 2.39, "cell's_moment_μB": 2.0, "guest's_Hirshfeld_moment_μB": 1.34, "highest_filled_level": {"over_the_film's_valence_edge_eV": 1.58, "share_on_the_guest": 0.54}, "lowest_empty_level": {"over_the_film's_valence_edge_eV": 2.79, "share_on_the_guest": 0.39}}, "cell 2": {"from_its_crystal_eV": -1.12, "charge_correction_in_that_eV": 1.08, "film's_bonds_changed": {"broken": {"Zr–O": 10}, "made": {"Zr–O": 9}}, "guest's_Bader_charge_e": 2.5, "cell's_moment_μB": 0, "highest_filled_level": {"over_the_film's_valence_edge_eV": 1.84, "share_on_the_guest": 0.41}, "lowest_empty_level": {"over_the_film's_valence_edge_eV": 2.96, "share_on_the_guest": 0.45}}, "cell 3": {"charge_correction_in_that_eV": 0.73, "film's_bonds_changed": {"broken": {"Zr–O": 13}, "made": {"Zr–O": 11}}, "neighbours_Å": "O 1.98, O 2.01, O 2.02, O 2.04, O 2.10, O 2.11", "guest's_Bader_charge_e": 2.45, "cell's_moment_μB": 2.0, "guest's_Hirshfeld_moment_μB": 1.33, "highest_filled_level": {"over_the_film's_valence_edge_eV": 1.7, "share_on_the_guest": 0.6}, "lowest_empty_level": {"over_the_film's_valence_edge_eV": 2.74, "share_on_the_guest": 0.53}, "atoms_within_3.6_Å_of_the_guest_xyz": "O 1.44 -1.18 -0.67; O -0.44 -0.20 -1.95; O 1.01 0.01 1.75; O 0.42 1.91 -0.55; O -0.80 -1.72 0.90; O -1.46 0.80 1.30; Zr -1.48 1.76 -1.72; Zr 0.55 -2.10 -2.35; Zr -0.15 1.29 3.04; Zr 0.71 -2.00 2.66; Zr -2.61 -0.84 2.09; O -3.16 0.57 -1.27"}}}}, "doubts": ["Some of these results are doubtful; see the notes after them."], "notes_on_the_results": {"doubts": ["At charge 0 in cell 2, in r²SCAN, r²SCAN+rVV10, PBEsol, HSE06 and DD-PBE0, an electron lies in the film, away from the guest.", "At charge +1 in cell 2, in r²SCAN, r²SCAN+rVV10, PBEsol, HSE06 and DD-PBE0, an electron lies in the film, away from the guest.", "At charge +2, the cells' sites rank quite differently in PBEsol than in r²SCAN, so the mean there is probably too high, and its levels unsure.", "At charge +3, the cells' sites rank quite differently in PBEsol than in r²SCAN, so the mean there is probably too high, and its levels unsure.", "At charge +5, the cells' sites rank quite differently in HSE06 and DD-PBE0 than in r²SCAN, so the mean there is probably too high, and its levels unsure.", "At charge +6, the cells' sites rank quite differently in HSE06 and DD-PBE0 than in r²SCAN, so the mean there is probably too high, and its levels unsure."]}, "run_times": ["the guest's starting places, by geometry alone, 3 runs: 5 s each on 4 vCPUs (AMD EPYC 9755).", "relaxations with a learned potential, and not DFT, 42 runs (109 atoms): 3 to 25 s each on one shared H100.", "relaxations at each charge, in r²SCAN at the searches' cutoff, in our DFT code, 3 runs (109 atoms): 262 to 306 s each on one H100.", "relaxations at each charge, in r²SCAN at the searches' cutoff, in our DFT code, 23 runs (109 atoms): 284 to 4,339 s each on 4 vCPUs (AMD EPYC 9755).", "single points in r²SCAN, then r²SCAN+rVV10, then PBEsol, with the search for lower states, in our DFT code, 24 runs (108 to 109 atoms): 92 to 643 s each on 8 vCPUs (AMD EPYC, AMD EPYC 9755).", "single points in HSE06, then DD-PBE0, with the search for lower states, in our DFT code, 3 runs (108 atoms): 14 to 18 s each on one H200.", "relaxations of the film with the guest taken out, in r²SCAN at the searches' cutoff, in our DFT code, 12 runs (108 atoms): 157 to 1,172 s each on 4 vCPUs (AMD EPYC 9755).", "single points in r²SCAN, with the search for lower states, in our DFT code, 14 runs (108 atoms): 91 to 605 s each on 8 vCPUs (AMD EPYC 9755).", "single points in HSE06, then DD-PBE0, with the search for lower states, in our DFT code, 21 runs (109 atoms): 16 to 58 s each on one H100.", "the free atom in r²SCAN, in our DFT code (1 atoms): 44 s on 8 vCPUs (AMD EPYC).", "the free atom in r²SCAN+rVV10, in our DFT code (1 atoms): 45 s on 8 vCPUs (AMD EPYC).", "the free atom in PBEsol, in our DFT code (1 atoms): 18 s on 8 vCPUs (AMD EPYC).", "the free atom in HSE06, in our DFT code (1 atoms): 46 s on 8 vCPUs (AMD EPYC).", "the free atom in DD-PBE0, in our DFT code (1 atoms): 68 s on 8 vCPUs (AMD EPYC 9755).", "the guest's own crystal, relaxed in r²SCAN, in our DFT code (1 atoms): 10 s on 8 vCPUs (AMD EPYC).", "the guest's own crystal, relaxed in r²SCAN+rVV10, in our DFT code (1 atoms): 9 s on 8 vCPUs (AMD EPYC).", "the guest's own crystal, relaxed in PBEsol, in our DFT code (1 atoms): 8 s on 8 vCPUs (AMD EPYC)."]}